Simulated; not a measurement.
{"material": "amorphous SiO₂/largely crystalline HfO₂ with an oxide layer of 75% Zr and 25% Ta", "family": "dipole layers between amorphous silica and largely crystalline hafnia", "design": {"dopant": "Zr", "codopant": "Ta", "share": 25}, "added_cations_1e14_per_cm2": {"Ta": 1.81, "Zr": 5.44}, "method": "Learned potentials made this structure. NEP89 quenched the two films, and PET-MAD relaxed them, and then, with every mass set to 25 u, melted the middle of the stack at 5000 K, held it at 3200 K for 4.5 ps, cooled it to 1400 K in 9 ps and then to 100 K, and relaxed it. r²SCAN at 500 eV (PAW, Γ point, dipole correction) then relaxed it for up to 12 steps, towards 0.12 eV/Å. Atoms tagged 0 stayed where the potentials put them, and those tagged 2 moved as one body. The undoped stacks' and crystalline oxides' values were calculated beforehand in the DFT code, with the same PAW files. A threshold shift is the vacuum step of a blank, which is the same stack with a layer of HfO₂, less this stack's.", "check_against_measurements": "This method missed its check: for six elements, differences between mean shifts were 0.32 V off, where 0.25 was allowed and predicting no change gives 0.44. That supports a large change's direction, and not its size. The other quantities are unchecked. No measured shift was compared for Zr.", "limits": "There is no silicon channel, gate metal or fixed charge, and the layer was put at the interface by hand. The potentials have no explicit long-range electrostatics. PET-MAD's energies favour large dipoles more than r²SCAN's do, so it probably exaggerates differences between layers. The slab's free faces can set its gap. The melt's height is fixed by an assumed volume for each oxide, which the added thickness mostly repeats.", "note": "This is one small glass. Its step scatters from glass to glass by 0.6 to 1.2 V, depending on the layer, so only the mean of many is a prediction. A state's shares are as the DFT code divides it among the atoms, and another division would give other shares.", "zero_of_the_shifts": "The blank only adds HfO₂ to HfO₂, which should shift nothing, yet its vacuum step lies 0.26 ± 0.05 V from that of the stack with no layer, for an unknown cause. So the zero of these shifts is unsure by about that much, and those from the blank were mostly more negative than the measured ones. This layer's mean shift is negative from the blank and positive from the stack with no layer, so the calculation doesn't show which way it moves a threshold.", "threshold_shift_of_all_cells_V": {"mean": -0.126, "standard_error": 0.059, "cells": 127, "mean_from_the_stack_with_no_layer": 0.139}, "r2SCAN": {"vacuum_step_hafnia_less_silica_eV": -2.17, "slab_gap_eV": 3.74, "highest_filled_state_shares": {"O": 0.94, "Si": 0.01, "Hf": 0.03, "Ta": 0.0, "Zr": 0.02}, "lowest_empty_state_shares": {"O": 0.39, "Si": 0.0, "Hf": 0.61, "Ta": 0.0, "Zr": 0.0}, "threshold_shift_V": 0.329, "largest_force_left_eV_per_angstrom": 0.758, "dopants": {"Ta": {"effective_coordination_number": 5.01, "oxygen_bond_angstrom": 1.933, "share_of_its_oxygens_on_Si": 0.3, "share_of_its_oxygens_on_Hf": 0.2}, "Zr": {"effective_coordination_number": 4.9, "oxygen_bond_angstrom": 2.068, "share_of_its_oxygens_on_Si": 0.36, "share_of_its_oxygens_on_Hf": 0.44}}, "Si_O_Si_bridges": 42, "oxygens_on_one_Si": 12, "O_O_bonds": 0}, "structure_from_the_learned_potentials": {"cell_angstrom": [10.5, 10.5, 30.0], "elements": "O Si O Si O O Si Si O Si O Si O O O O Si O O O O Si Si O O O Si O O O O O Si O O O O Si O O O O Si O O Si Si Si O O O Si O O Si O O O O O O Si Si O O O O O Si Si Si Si O Hf O O Hf O O O Hf Hf O O O Hf O Hf O Hf O O Hf O O O O Hf O O O O O Hf Hf O O Hf Hf O O Hf Hf O Hf O O Hf O O O O O O O O Hf O Hf O Hf O O O O O O Hf O O O Hf Hf Hf O Ta O O Zr Zr O O Zr Zr O O O O O Zr O O O O O Ta Zr O O", "tags": "0011100001111100010101111001100101010111011010111111001101100000000000111122222221121211112122221211111121212222222221211112222111221212111121111111111111111111111111111", "positions_angstrom": [[10.264, 2.8, 5.723], [2.263, 7.018, 7.267], [2.523, 4.12, 13.193], [6.426, 9.125, 12.359], [4.123, 7.009, 11.104], [3.798, 2.827, 8.512], [10.419, 5.594, 7.763], [8.931, 3.667, 6.232], [3.517, 6.931, 6.264], [5.606, 6.412, 11.362], [3.788, 0.617, 10.144], [3.947, 2.268, 10.003], [8.157, 3.794, 12.39], [6.601, 7.669, 11.617], [2.628, 7.058, 8.848], [5.298, 7.05, 8.088], [6.586, 6.3, 8.68], [7.853, 1.346, 15.449], [7.691, 7.498, 8.745], [9.054, 6.627, 10.969], [1.378, 5.684, 7.084], [8.622, 7.776, 16.91], [2.828, 2.732, 14.012], [9.743, 1.746, 12.755], [0.749, 0.04, 11.516], [4.754, 1.205, 6.571], [3.985, 2.627, 6.908], [9.139, 2.531, 10.245], [5.603, 2.098, 10.185], [5.816, 10.239, 8.541], [1.142, 0.468, 6.353], [2.686, 9.114, 14.614], [9.658, 3.0, 8.793], [0.868, 9.259, 16.911], [2.437, 2.69, 6.359], [0.358, 3.812, 11.724], [10.167, 6.987, 8.539], [7.214, 4.812, 13.257], [2.907, 3.116, 10.892], [4.379, 2.327, 14.097], [7.506, 3.908, 5.445], [1.726, 8.295, 10.828], [5.45, 0.446, 10.002], [3.308, 9.922, 7.663], [3.859, 9.247, 16.967], [5.055, 7.336, 6.501], [0.724, 9.466, 10.292], [9.091, 7.506, 9.623], [6.185, 5.641, 10.073], [6.237, 10.214, 11.178], [9.653, 8.941, 10.206], [1.93, 4.177, 11.674], [1.452, 8.335, 6.759], [1.031, 9.946, 8.76], [2.629, 7.007, 10.452], [1.876, 1.543, 13.393], [5.306, 8.948, 6.277], [1.987, 5.634, 11.004], [5.834, 5.319, 12.519], [5.923, 6.235, 5.635], [10.247, 4.506, 8.945], [1.723, 9.815, 7.338], [6.281, 4.722, 6.207], [6.855, 5.044, 7.696], [4.933, 3.802, 6.279], [8.547, 2.899, 7.614], [9.44, 5.187, 6.542], [0.447, 2.175, 8.208], [0.943, 2.064, 6.638], [4.836, 10.209, 7.236], [0.512, 0.749, 12.968], [9.444, 3.009, 11.784], [0.354, 7.738, 13.42], [0.647, 9.2, 19.018], [0.599, 6.339, 24.491], [0.594, 8.78, 24.553], [9.349, 2.392, 24.13], [2.345, 6.388, 22.532], [4.095, 6.337, 24.49], [2.346, 1.14, 22.548], [2.345, 7.634, 24.122], [4.547, 3.314, 18.214], [5.913, 10.436, 18.932], [9.345, 9.113, 22.739], [4.226, 1.764, 16.952], [5.848, 2.392, 24.13], [4.068, 10.473, 20.835], [5.88, 1.285, 20.474], [2.594, 8.183, 19.413], [2.182, 6.464, 20.365], [5.843, 6.392, 22.532], [0.327, 4.198, 17.028], [0.598, 4.975, 23.014], [2.346, 3.858, 22.733], [7.597, 8.78, 24.555], [0.596, 3.537, 24.549], [7.597, 10.442, 20.88], [9.346, 7.636, 24.123], [4.117, 2.505, 20.204], [5.514, 7.929, 19.149], [0.43, 7.736, 20.444], [1.627, 6.707, 15.697], [2.257, 2.819, 18.366], [9.316, 6.555, 20.372], [4.096, 10.227, 23.03], [6.016, 5.056, 18.816], [9.349, 6.388, 22.536], [0.398, 3.953, 19.006], [7.597, 10.228, 23.033], [5.848, 3.863, 22.735], [7.598, 1.095, 24.507], [2.347, 2.39, 24.131], [0.596, 10.227, 23.031], [9.35, 3.858, 22.731], [7.6, 4.974, 23.012], [0.6, 1.093, 24.507], [4.094, 8.779, 24.551], [9.42, 1.296, 20.436], [4.098, 1.093, 24.506], [7.682, 2.463, 20.898], [4.039, 5.656, 20.802], [0.682, 2.488, 20.514], [1.894, 5.477, 18.648], [5.847, 9.117, 22.743], [7.6, 3.537, 24.545], [5.847, 1.144, 22.548], [5.846, 7.635, 24.122], [5.18, 7.172, 15.494], [7.524, 9.25, 19.181], [0.681, 10.452, 20.83], [4.096, 4.974, 23.014], [2.345, 9.113, 22.74], [7.564, 5.185, 20.921], [9.347, 1.139, 22.55], [0.56, 5.19, 20.858], [7.594, 6.34, 24.485], [6.247, 2.43, 18.906], [2.394, 1.424, 20.431], [9.214, 5.141, 18.991], [2.265, 0.219, 18.755], [4.096, 3.536, 24.547], [7.666, 3.78, 19.372], [4.131, 9.373, 18.866], [5.893, 6.375, 20.34], [2.271, 3.032, 15.53], [4.546, 8.93, 15.162], [5.139, 9.006, 13.291], [6.621, 4.214, 14.636], [8.996, 7.564, 12.749], [5.855, 1.962, 15.471], [9.405, 7.77, 18.391], [7.83, 9.231, 17.088], [9.233, 0.137, 15.906], [2.006, 4.968, 16.569], [7.657, 6.5, 16.806], [9.471, 8.15, 15.576], [4.051, 4.903, 16.956], [6.142, 3.466, 16.821], [0.148, 1.3, 16.656], [6.026, 5.454, 16.264], [9.265, 2.613, 18.875], [8.121, 6.089, 13.665], [0.077, 10.301, 14.256], [5.579, 10.453, 15.417], [9.36, 10.305, 19.014], [1.014, 8.357, 15.102], [2.083, 1.385, 16.954], [7.646, 7.686, 20.46], [7.878, 9.236, 13.071]]}, "structure_after_r2SCAN": {"cell_angstrom": [10.5, 10.5, 30.0], "elements": "O Si O Si O O Si Si O Si O Si O O O O Si O O O O Si Si O O O Si O O O O O Si O O O O Si O O O O Si O O Si Si Si O O O Si O O Si O O O O O O Si Si O O O O O Si Si Si Si O Hf O O Hf O O O Hf Hf O O O Hf O Hf O Hf O O Hf O O O O Hf O O O O O Hf Hf O O Hf Hf O O Hf Hf O Hf O O Hf O O O O O O O O Hf O Hf O Hf O O O O O O Hf O O O Hf Hf Hf O Ta O O Zr Zr O O Zr Zr O O O O O Zr O O O O O Ta Zr O O", "tags": "0011100001111100010101111001100101010111011010111111001101100000000000111122222221121211112122221211111121212222222221211112222111221212111121111111111111111111111111111", "positions_angstrom": [[10.264, 2.8, 5.723], [2.263, 7.018, 7.267], [2.5, 4.09, 13.207], [6.4, 9.113, 12.313], [4.08, 7.002, 11.09], [3.798, 2.827, 8.512], [10.419, 5.594, 7.763], [8.931, 3.667, 6.232], [3.517, 6.931, 6.264], [5.548, 6.386, 11.331], [3.78, 0.62, 10.138], [3.93, 2.27, 10.005], [8.064, 3.738, 12.308], [6.558, 7.624, 11.642], [2.628, 7.058, 8.848], [5.298, 7.05, 8.088], [6.586, 6.3, 8.68], [7.845, 1.316, 15.57], [7.691, 7.498, 8.745], [9.001, 6.641, 10.994], [1.378, 5.684, 7.084], [8.6, 7.619, 16.604], [2.839, 2.613, 13.891], [9.679, 1.734, 12.761], [0.659, 0.046, 11.469], [4.754, 1.205, 6.571], [3.985, 2.627, 6.908], [9.144, 2.509, 10.234], [5.586, 2.106, 10.199], [5.816, 10.239, 8.541], [1.142, 0.468, 6.353], [2.612, 9.116, 14.378], [9.658, 3.0, 8.793], [0.636, 9.163, 16.611], [2.437, 2.69, 6.359], [0.322, 3.797, 11.752], [10.167, 6.987, 8.539], [7.074, 4.691, 13.186], [2.888, 3.127, 10.894], [4.364, 2.177, 13.985], [7.506, 3.908, 5.445], [1.718, 8.316, 10.808], [5.441, 0.458, 9.991], [3.308, 9.922, 7.663], [3.529, 9.829, 16.659], [5.055, 7.336, 6.501], [0.683, 9.457, 10.271], [9.083, 7.499, 9.636], [6.166, 5.626, 10.061], [6.25, 10.202, 11.14], [9.628, 8.947, 10.15], [1.893, 4.178, 11.678], [1.452, 8.335, 6.759], [1.031, 9.946, 8.76], [2.584, 7.007, 10.448], [1.847, 1.489, 13.238], [5.306, 8.948, 6.277], [1.924, 5.638, 11.015], [5.709, 5.268, 12.469], [5.923, 6.235, 5.635], [10.247, 4.506, 8.945], [1.723, 9.815, 7.338], [6.281, 4.722, 6.207], [6.855, 5.044, 7.696], [4.933, 3.802, 6.279], [8.547, 2.899, 7.614], [9.44, 5.187, 6.542], [0.447, 2.175, 8.208], [0.943, 2.064, 6.638], [4.836, 10.209, 7.236], [0.443, 0.724, 12.929], [9.407, 2.986, 11.773], [0.299, 7.762, 13.14], [0.496, 9.04, 18.712], [0.407, 6.171, 24.075], [0.402, 8.613, 24.136], [9.156, 2.225, 23.714], [2.152, 6.22, 22.116], [3.902, 6.17, 24.073], [2.154, 0.973, 22.132], [2.152, 7.466, 23.705], [4.048, 3.567, 18.193], [5.729, 10.532, 18.477], [9.153, 8.945, 22.323], [4.292, 2.009, 16.89], [5.655, 2.225, 23.714], [3.914, 10.312, 20.443], [5.684, 1.274, 20.1], [2.468, 7.97, 18.899], [2.054, 6.27, 19.938], [5.65, 6.224, 22.116], [0.246, 4.221, 16.586], [0.406, 4.807, 22.598], [2.153, 3.691, 22.317], [7.404, 8.613, 24.138], [0.404, 3.369, 24.133], [7.418, 10.288, 20.466], [9.153, 7.469, 23.707], [3.774, 2.424, 20.169], [5.369, 8.016, 18.904], [0.35, 7.554, 20.123], [1.648, 6.688, 15.374], [2.123, 2.581, 18.178], [9.193, 6.406, 19.951], [3.904, 10.059, 22.614], [5.693, 5.25, 18.287], [9.156, 6.221, 22.119], [0.239, 3.763, 18.521], [7.405, 10.061, 22.617], [5.655, 3.695, 22.319], [7.405, 0.927, 24.091], [2.154, 2.222, 23.714], [0.404, 10.059, 22.615], [9.157, 3.691, 22.315], [7.407, 4.807, 22.596], [0.407, 0.926, 24.091], [3.902, 8.611, 24.135], [9.197, 1.188, 19.974], [3.905, 0.925, 24.09], [7.526, 2.283, 20.318], [3.908, 5.456, 20.391], [0.402, 2.361, 20.142], [2.048, 5.138, 18.255], [5.655, 8.949, 22.327], [7.407, 3.37, 24.129], [5.654, 0.977, 22.132], [5.653, 7.467, 23.705], [5.066, 7.391, 15.633], [7.237, 9.18, 18.76], [0.402, 10.267, 20.456], [3.903, 4.807, 22.598], [2.153, 8.946, 22.324], [7.334, 5.064, 20.44], [9.155, 0.972, 22.133], [0.426, 5.02, 20.387], [7.402, 6.172, 24.069], [5.709, 2.784, 18.857], [2.132, 1.354, 20.089], [9.106, 5.018, 18.564], [2.072, 0.046, 18.538], [3.903, 3.368, 24.13], [7.49, 3.695, 18.696], [3.91, 9.358, 18.574], [5.775, 6.329, 19.967], [2.239, 2.84, 15.394], [4.464, 9.054, 14.995], [5.057, 9.007, 13.172], [6.404, 4.022, 14.5], [8.86, 7.471, 12.829], [5.889, 2.005, 15.456], [9.461, 7.593, 18.031], [7.785, 9.046, 16.759], [9.297, 0.189, 16.048], [1.942, 4.871, 16.064], [7.567, 6.409, 16.6], [9.411, 7.806, 15.218], [4.01, 4.726, 16.458], [6.688, 3.54, 16.762], [0.32, 1.298, 16.577], [5.931, 5.417, 16.102], [9.101, 2.495, 18.361], [7.943, 5.946, 13.693], [0.04, 10.271, 14.215], [5.585, 10.504, 15.29], [9.202, 10.258, 18.437], [0.934, 8.335, 14.827], [2.28, 1.121, 16.689], [7.544, 7.578, 19.972], [7.81, 9.197, 13.085]]}, "run_times": ["melt and quench of 2 cells with the learned potential PET-MAD, 64 runs (169 atoms): 3,575 to 5,745 s each on 4 vCPUs (AMD EPYC).", "r²SCAN relaxation, 128 runs (169 atoms): 101 to 1,097 s each on 16 vCPUs (AMD EPYC, Intel Xeon).", "HSE06 single point, 4 runs (169 atoms): 649 to 826 s each on 16 vCPUs (AMD EPYC, Intel Xeon)."]}